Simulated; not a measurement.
{"formula": "Ti2CrIr2PdAl2", "space_group": "P-4m2", "property": "relaxed structure and formation energy", "method": {"name": "r²SCAN", "program": "dft", "known_error": "On magnetic metals in our tests, it missed measured formation enthalpies by 0.08 eV per atom and volumes by 2% on average. Its competing phases and elements may have used any of our builds. Put on one zero, their energies agreed within 0.13 meV per atom in nine of ten, but about one magnetic run in fifty ended in another state."}, "notes": ["A learned potential took the relaxation's first steps, and DFT finished it. No distortion of lower symmetry was looked for, except any that an order of spins or orbitals brings, so the crystal may be unstable against one.", "The values with spin–orbit coupling rest on a further run, with no atom moved and the spins started along c. All the others leave it out.", "The hull is built from a list of measured and predicted phases of these elements, in the same method. Most of those were relaxed by a learned potential and then loosely by DFT, which in a few left the potential's cell as it was.", "In our tests the cohesive energies of 22 transition metals missed by 0.4 eV per atom on average, and a compound carries its elements' errors in proportion.", "The states at the Fermi level are averaged over about 0.1 eV.", "A label such as Ir1 counts that element's sites, in the structure's order.", "Our list of phases has no other structure of this formula, so none was compared.", "r²SCAN puts the magnetic metals Cr, Fe and Co too low in energy beside many of their compounds, so one that has been made can seem unstable, most of all where that element is among its competing phases. In our tests, the formation energies of CoSb, Co₂P, Zr₂Co, HfCo₂, FeGe, FeSi and Cr₃Si lay about 0.1 to 0.2 eV per atom above measured ones, but those of Pt's alloys with Cr or Fe (CrPt₃, FePt, FePt₃ and Fe₃Pt) lay about as far below.", "r²SCAN can give a metal moments that are too large, or that the real one lacks, and can choose the wrong order."], "values": {"formation_energy_eV_per_atom": -0.833, "energy_above_hull_meV_per_atom": 8, "cohesive_energy_eV_per_atom": 5.63, "band_gap_eV": 0.0, "states_at_fermi_level_per_eV_per_atom": 0.44, "unenhanced_sommerfeld_coefficient_mJ_per_K2_per_mol_of_atoms": 1.04, "density_g_per_cm3": 10.13, "volume_Å3_per_atom": 14.18, "magnetic_order": "ferromagnetic", "kind_of_order_is_decided_in_this_method": true, "net_moment_μB_per_formula_unit": 1.27, "formation_energy_with_spin_orbit_eV_per_atom": -0.826, "band_gap_with_spin_orbit_eV": 0.0, "states_at_fermi_level_with_spin_orbit_per_eV_per_atom": 0.44, "dimensions_of_bonding": 3, "is_polar": false, "nearest_neighbours_Å": {"Ti–Cr": 2.61, "Ti–Ir": 2.61, "Ir–Al": 2.64, "Pd–Al": 2.64}, "neighbours": {"Ti": "2 Cr at 2.61 Å, 4 Ir (2 at 2.61 and 2 at 2.67 Å), 2 Pd at 2.67 Å and 6 Al (1 at 3.02, 4 at 3.04 and 1 at 3.11 Å)", "Cr": "4 Ti at 2.61 Å, 4 Al at 2.64 Å and 6 Ir (4 at 3.04 and 2 at 3.07 Å)", "Ir1": "4 Ti at 2.61 Å, 4 Al at 2.64 Å, 4 Cr at 3.04 Å and 2 Pd at 3.07 Å", "Ir2": "4 Al at 2.64 Å, 4 Ti at 2.67 Å, 4 Pd at 3.04 Å and 2 Cr at 3.07 Å", "Pd": "4 Al at 2.64 Å, 4 Ti at 2.67 Å and 6 Ir (4 at 3.04 and 2 at 3.07 Å)", "Al": "4 Ir at 2.64 Å, 2 Pd at 2.64 Å, 2 Cr at 2.64 Å and 6 Ti (1 at 3.02, 4 at 3.04 and 1 at 3.11 Å)"}, "lowest_mixture_of_other_formulas": [{"formula": "Ir2TiAl", "space_group": "I4/mmm", "share_of_atoms": 0.263, "formation_energy_eV_per_atom": -1.078, "structure_is_from": "OQMD"}, {"formula": "PdAl", "space_group": "P2_13", "share_of_atoms": 0.25, "formation_energy_eV_per_atom": -0.926, "structure_is_from": "the Materials Project"}, {"formula": "Ti13Ir8Al9", "space_group": "R3m", "share_of_atoms": 0.197, "formation_energy_eV_per_atom": -0.921, "structure_is_by_analogy": true}, {"formula": "Ti3CrIr2", "space_group": "Cmmm", "share_of_atoms": 0.197, "formation_energy_eV_per_atom": -0.731, "structure_is_by_analogy": true}, {"formula": "Cr", "share_of_atoms": 0.092}], "energy_above_that_mixture_meV_per_atom": 8}, "structure": {"cell": {"a": 4.302, "c": 6.131}, "sites": [["Ti", "2g", 0, 0.5, 0.2419], ["Cr", "1a", 0, 0, 0], ["Ir", "1b", 0.5, 0.5, 0], ["Ir", "1d", 0, 0, 0.5], ["Pd", "1c", 0.5, 0.5, 0.5], ["Al", "2g", 0, 0.5, 0.7496]], "relaxed_in": "r²SCAN", "before_relaxation": {"source": "a calculated one from the Open Quantum Materials Database", "space_group": "P-4m2", "cell": {"a": 4.303, "c": 6.168}, "sites": [["Ti", "2g", 0, 0.5, 0.2365], ["Cr", "1a", 0, 0, 0], ["Ir", "1b", 0.5, 0.5, 0], ["Ir", "1d", 0, 0, 0.5], ["Pd", "1c", 0.5, 0.5, 0.5], ["Al", "2g", 0, 0.5, 0.7515]]}}, "notes_on_the_results": {"notes": ["The formation energy is relative to ω-Ti (lower in r²SCAN than its usual form), antiferromagnetic bcc Cr, fcc Ir, fcc Pd (ferromagnetic in r²SCAN, unlike the real metal; the moments lower that metal by about 10 meV per Pd atom) and fcc Al."]}, "run_times": {"relaxation_and_ground_state": ["The learned potential PET-OMat, first guess at the structure, which DFT may not use (8 atoms): 9 s on 4 vCPUs (AMD EPYC).", "r²SCAN single point, 12 runs: from 10 s (8 atoms, 392 k-points, light settings) to 43 s (8 atoms, 784 k-points, spin-polarised) on 4 vCPUs (AMD EPYC), summing to 5.2 min.", "r²SCAN single point, 8 runs (spin-polarised): from 15 s (16 atoms, 200 k-points, light settings) to 65 s (32 atoms, 196 k-points) on 16 vCPUs (AMD EPYC), summing to 3.5 min.", "r²SCAN relaxation, 5 runs (spin-polarised): from 13 s (8 atoms, 360 k-points, 5 steps) to 1.7 min (32 atoms, 196 k-points, 5 steps) on 16 vCPUs (AMD EPYC), summing to 3.4 min.", "r²SCAN single point, 3 runs (8 atoms, spin-polarised, light settings): from 44 s (360 k-points) to 55 s (400 k-points) on 4 vCPUs (AMD EPYC), summing to 2.4 min.", "r²SCAN single point with band energies (8 atoms, 784 k-points, bands at 193 k-points, spin-polarised): 25 s on 16 vCPUs (AMD EPYC).", "r²SCAN single point with density of states (8 atoms, 245 k-points, 1,960-point k-mesh for the density of states, spin-polarised): 16 s on 16 vCPUs (AMD EPYC).", "r²SCAN+SOC single point with density of states (8 atoms, 245 k-points, 1,960-point k-mesh for the density of states): 43 s on 16 vCPUs (AMD EPYC).", "Together these used 2.7 vCPU-hours."]}}